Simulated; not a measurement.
{"formula": "Gd4Ru6O19", "space_group": "I23", "property": "surface energy and work function", "of": {"face": "(1 1 0)", "terminations": ["O (out of GdO3), with Ru at 1.15 Å beneath it as cut", "O, with O at 0.34 Å, GdO2 (out of GdO3) at 0.47 Å and Ru at 0.75 Å beneath it as cut"]}, "method": {"name": "r²SCAN on a slab", "program": "dft", "known_error": "In our r²SCAN tests on four faces of Fe and Ni, work functions were 0.25 to 1.0 eV too low, and Fe's mean surface energy matched measurement; other magnets' are untested."}, "notes": ["The slab was started in the crystal's magnetic order, and no other was tried at the face.", "The surface stress is rough: in our test on one face of a metal, it went from 0.8 to 1.9 N/m with the mesh and the thickness.", "The moments are sizes, for each element's outermost atoms, however deep those lie. Each is within a sphere whose radius is about 0.4 of its atom's shortest bond, so a change in that bond at the face changes the value by that alone.", "The cut isn't flat, but goes round some atoms.", "The cut breaks 14.7 Gd–O (2.40 to 2.71 Å) and 7.3 Ru–O (1.95 to 1.96 Å) bonds per nm², for the two new faces together.", "The slab's two sides differ, so its energy and stress are their means, and any pair of numbers is in the order of the terminations.", "The slab is bare and stoichiometric. A learned potential (PET-OMat, with Tb for Gd) chose its cut and starting positions, from which r²SCAN relaxed it, with its middle held. A reconstruction may have been missed, and no other thickness was tried.", "The remaining notes are on the crystal's structure and ground state.", "Without a U, r²SCAN can turn an insulating oxide or halide with moments into a metal.", "r²SCAN can give a metal moments that are too large, or that the real one lacks, and can choose the wrong order."], "caution": "Some of these results are doubtful; see the notes after them.", "values": {"mean_surface_energy_J_per_m2": 1.27, "work_function_eV": [4.91, 5.4], "mean_tensile_surface_stress_averaged_over_directions_N_per_m": 0.2, "outer_atoms_move_out_from_slab_middle_A": [{"O": 0.56}, {"O": -0.05}], "moment_within_spheres_of_topmost_atoms_μB": [{"Ru": 0.39, "Gd": 6.83}, {"Ru": 0.08, "Gd": 6.88}], "their_moment_within_spheres_in_the_crystal_μB": [{"Ru": 0.78, "Gd": 6.91}, {"Ru": 0.78, "Gd": 6.91}]}, "structure": {"cell": {"a": 8.782}, "sites": [["Gd", "8c", 0.1578, 0.1578, 0.1578], ["Ru", "12e", 0.3627, 0.5, 0], ["O", "2a", 0, 0, 0], ["O", "12d", 0.3202, 0, 0], ["O", "24f", -0.0398, 0.3367, 0.2823]], "relaxed_in": "r²SCAN", "starting_structure": "a guess, made by putting other elements into another crystal's structure, and relaxing or resizing it with learned potentials", "slab": {"atoms": 58, "thickness_A": 12.4, "surface_cell": {"a": 7.61, "b": 7.61, "gamma": 109.5}}}, "ground_state": {"method": "r²SCAN", "program": "dft", "energy_above_hull_meV_per_atom": 80, "magnetic_order": "ferromagnetic", "kind_of_order_is_decided_in_this_method": false}, "notes_on_the_results": {"notes": ["Relaxing moves O atoms by up to 1.8 Å, so the values are of a face that has rearranged, and may no longer end as it was cut.", "The final run leaves forces of up to 0.25 eV/Å, so the slab isn't fully relaxed.", "The remaining notes are on the crystal's structure and ground state.", "The crystal's relaxation moved far from the starting structure.", "The magnetic order is undecided, since the lowest states are too close to rank with confidence.", "The ground state leaves out spin–orbit coupling, which is strong on Ru, and can change or remove the moments, and with them the order and any gap."]}, "run_times": {"this_property": ["The learned potential PET-OMat, first guess at the structure, which DFT may not use (29 atoms): 13 s on 4 vCPUs (Intel Xeon).", "The learned potential PET-OMat, screening and relaxations of candidate slabs, 4 runs: from 1.9 min (at most 96 atoms, 1 face) to 3.3 min (at most 143 atoms, 2 faces) on 16 vCPUs (Intel Xeon), summing to 10 min.", "r²SCAN relaxation in a fixed cell, 6 runs (spin-polarised, cell with vacuum): from 11 min (58 atoms, 25 k-points, 11 steps) to 53 min (87 atoms, 15 k-points, 30 steps) on 16 vCPUs (Intel Xeon), summing to 3.0 h.", "r²SCAN single point, 9 runs (spin-polarised): from 5.1 min (29 atoms, 704 k-points) to 21 min (87 atoms, 40 k-points, cell with vacuum) on 16 vCPUs (Intel Xeon), summing to 1.7 h.", "Together these used 77 vCPU-hours.", "These runs were for 6 cuts of its faces together."]}}